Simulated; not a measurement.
{"formula": "BiInF4", "space_group": "I4_1/amd", "property": "refractive index and optical absorption", "method": {"name": "r²SCAN by independent particles, moved to HSE06's gap, without excitons, local fields, phonons or spin–orbit coupling", "program": "dft", "known_error": "In our tests on 54 crystals with direct gaps over 1.2 eV, it missed the refractive index measured below the gap by 3% on average, while Abbe numbers were about a quarter too high, and absorption near the edge was often only half the measured."}, "notes": ["If p, d or f levels of Bi form a band edge, spin–orbit coupling mixes them, which can brighten a weak or forbidden transition, though not one that parity forbids, and can shrink the spread between polarisations.", "The onsets share the error of HSE06's gap. In our tests on 56 compounds of Tl, Pb or Bi, HSE06 without spin–orbit coupling missed the measured gap by 0.5 eV on average, and was usually too wide.", "The remaining notes are on the crystal's structure and ground state.", "Without spin–orbit coupling, the gap in r²SCAN of a compound of Pb, Bi or Po can be far wider than the real one, as it is in PbTe and Bi₂Te₃.", "With spin–orbit coupling a gap in r²SCAN is usually too narrow, so it needn't be nearer the real one than the gap without."], "caution": "Some of these results are doubtful; see the notes after them.", "values": {"refractive_index_at_long_wavelengths": 1.96, "electronic_permittivity": 3.84, "refractive_index_at_589_nm": 2.05, "refractive_index_at_589_nm_by_polarisation": {"across c": 2.04, "along c": 2.08}, "birefringence_at_long_wavelengths": 0.02, "birefringence_at_589_nm": 0.035, "abbe_number": 13, "onset_of_direct_absorption_at_1_per_μm_eV": 3.14, "onset_above_band_gap_eV": 0.16, "onset_of_direct_absorption_at_10_per_μm_eV": 3.74, "direct_absorption_at_589_nm_per_μm": 0, "efficiency_of_an_ideal_solar_cell_0.5_μm_thick_by_direct_absorption_percent": 3.0}, "structure": {"origin_choice": 2, "cell": {"a": 6.113, "c": 11.051}, "sites": [["Bi", "4a", 0, 0.75, 0.125], ["In", "4b", 0, 0.25, 0.375], ["F", "16f", 0.2036, 0, 0]], "relaxed_in": "r²SCAN", "starting_structure": "a calculated one from the Alexandria database"}, "ground_state": {"method": "r²SCAN", "program": "dft", "energy_above_hull_meV_per_atom": 205, "magnetic_order": "none"}, "notes_on_the_results": {"notes": ["Every transition is moved up by 0.53 eV, which makes the least direct gap 3.06 eV, as in HSE06. The band gap in HSE06 is 2.98 eV, and without phonons nothing is absorbed between the two.", "The transition across r²SCAN's least direct gap, at Γ, is weak: its Kane energy 2|p|²/m is 0.45 eV, as a mean over polarisations (0.00 across c and 1.3 along c). The first transition at that point whose mean Kane energy is 1 eV or more lies 1.90 eV higher.", "Some polarisation reaches 1 per μm at 3.07 eV, and at 3.46 eV all of them do, a spread of 0.39 eV. By axis, it is first reached at 3.46 eV across c and 3.07 eV along c.", "Up to 10 eV, the mean ε₂, smoothed by 0.1 eV, has 5 peaks, of which the lowest in energy and the most prominent are 4.8 at 4.1 eV, 5.1 at 6.5 eV, 4.6 at 8.1 eV and 4.1 at 8.8 eV.", "Sunlight (AM1.5G) offers 2.0 mA/cm² above the band gap of 2.98 eV, of which a film 500 nm thick on a mirror, with no reflection at its front, absorbs 1.2 by direct transitions. With only the radiative loss of a perfect absorber with that gap, a film's efficiency would be 3.0%.", "Spin–orbit coupling, which is left out, narrows the least direct gap by 0.61 eV, and may move the onsets by as much. The Abbe number would be lower, with the edge so near to blue light. A solar cell's efficiency could be far from this one."]}, "run_times": {"this_property": ["HSE06 single point with band energies (12 atoms, 75 k-points, bands at 4 k-points): 18 s on 16 vCPUs (AMD EPYC).", "r²SCAN single point with independent-particle optics (12 atoms, 75 k-points, 98 bands, k·p interpolation between the k-points): 23 s on 4 vCPUs (AMD EPYC).", "r²SCAN single point with independent-particle optics (12 atoms, 75 k-points, 1 k-point for the optics, 21 empty bands): 8 s on 4 vCPUs (AMD EPYC).", "Together these used 6.9 vCPU-minutes."]}}